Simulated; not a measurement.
{"formula": "CsIn5Te8", "space_group": "C2/m", "property": "electric field gradients and quadrupole couplings", "method": {"name": "r²SCAN+rVV10", "program": "dft", "known_error": "In our tests on 74 crystals, 83 quadrupole couplings of various elements lay typically 10% from the measured ones, and within 25% four times in five, though small ones can be far off."}, "notes": ["The gradients are for atoms at rest. Vzz is the tensor's principal value of largest size. A coupling is the size of eQVzz/h, for the isotope's tabulated quadrupole moment Q (Stone, IAEA, INDC(NDS)-0833, 2021). A site's number counts its element's sites in the structure's order.", "Spin–orbit coupling is left out, which can move the gradients at and beside In and Te. In our tests it moved some heavy elements' by next to nothing, and Bi's in Bi₂Se₃ by over half.", "The remaining notes are on the crystal's structure and ground state.", "Without spin–orbit coupling, a narrow gap in r²SCAN+rVV10 of a compound of Sb, Te, Hg or Tl can be too wide as well as too narrow."], "caution": "Some of these results are doubtful; see the notes after them.", "values": {"sites": {"Cs": {"Vzz_1e21_V_per_m2": -5.49, "asymmetry": 0.46, "isotope": "133Cs", "quadrupole_coupling_size_MHz": 0.455, "highest_NQR_line_MHz": 0.095}, "In1": {"Vzz_1e21_V_per_m2": 0.6, "asymmetry": 0.46, "Vzz_axis": "at 30° to its shortest bond (to Te)", "isotope": "115In", "quadrupole_coupling_size_MHz": 11.1, "highest_NQR_line_MHz": 1.83}, "In2": {"Vzz_1e21_V_per_m2": -9.2, "asymmetry": 0.1, "Vzz_axis": "at 18° to its shortest bond (to Te)", "isotope": "115In", "quadrupole_coupling_size_MHz": 172, "highest_NQR_line_MHz": 28.6}, "In3": {"Vzz_1e21_V_per_m2": 3.81, "asymmetry": 0.32, "Vzz_axis": "at 19° to its shortest bond (to Te)", "isotope": "115In", "quadrupole_coupling_size_MHz": 71.2, "highest_NQR_line_MHz": 11.8}, "Te1": {"Vzz_1e21_V_per_m2": 18.1, "asymmetry": 0.13}, "Te2": {"Vzz_1e21_V_per_m2": -24.7, "asymmetry": 0.93}, "Te3": {"Vzz_1e21_V_per_m2": -9.91, "asymmetry": 0.96}, "Te4": {"Vzz_1e21_V_per_m2": -11.7, "asymmetry": 0.45}}}, "structure": {"cell": {"a": 21.677, "b": 4.291, "c": 10.573, "beta": 97.52}, "sites": [["Cs", "2a", 0, 0, 0], ["In", "2d", 0, 0.5, 0.5], ["In", "4i", 0.1372, 0, 0.3987], ["In", "4i", 0.2284, 0, 0.8436], ["Te", "4i", 0.0837, 0, 0.6254], ["Te", "4i", 0.2585, 0, 0.3456], ["Te", "4i", 0.3376, 0, 0.0303], ["Te", "4i", 0.4309, 0, 0.7257]], "relaxed_in": "r²SCAN+rVV10", "starting_structure": "a guess, made by putting other elements into another crystal's structure, and relaxing or resizing it with learned potentials"}, "ground_state": {"method": "r²SCAN+rVV10", "program": "dft", "energy_above_hull_meV_per_atom": 26, "magnetic_order": "none"}, "notes_on_the_results": {"notes": ["By Löwdin's projections, In1's p orbital along the axis of Vzz holds 0.57 electrons, and the two across it 0.60 each on average; In2's p orbital along the axis of Vzz holds 0.62 electrons, and the two across it 0.56 each on average; In3's p orbital along the axis of Vzz holds 0.55 electrons, and the two across it 0.58 each on average. These counts move charge from anions to cations, so they compare only between sites with like neighbours, and to about 0.03 electron. In our tests an imbalance of under 0.2 electron followed the gradient poorly.", "Where the asymmetry is near 1, Vzz's sign and axis say little."]}, "run_times": {"this_property": ["r²SCAN+rVV10 single point with electric field gradients (14 atoms, 96 k-points): 19 s on 16 vCPUs (Intel Xeon).", "r²SCAN+rVV10 single point (14 atoms, 96 k-points): 38 s on 16 vCPUs (Intel Xeon).", "Together these used 15 vCPU-minutes."]}}